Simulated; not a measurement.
{"material": "amorphous SiO₂/largely crystalline HfO₂ with an oxide layer of 50% U and 50% Zr", "family": "dipole layers between amorphous silica and largely crystalline hafnia", "design": {"dopant": "U", "codopant": "Zr", "share": 50}, "added_cations_1e14_per_cm2": {"U": 3.63, "Zr": 3.63}, "method": "Learned potentials made this structure. NEP89 quenched the two films, and PET-MAD relaxed them, and then, with every mass set to 25 u, melted the middle of the stack at 5000 K, held it at 3200 K for 4.5 ps, cooled it to 1400 K in 9 ps and then to 100 K, and relaxed it. r²SCAN at 500 eV (PAW, Γ point, dipole correction) then relaxed it for up to 12 steps, towards 0.12 eV/Å. Atoms tagged 0 stayed where the potentials put them, and those tagged 2 moved as one body. The undoped stacks' and crystalline oxides' values were calculated beforehand in the DFT code, with the same PAW files. A threshold shift is the vacuum step of a blank, which is the same stack with a layer of HfO₂, less this stack's.", "check_against_measurements": "This method missed its check: for six elements, differences between mean shifts were 0.32 V off, where 0.25 was allowed and predicting no change gives 0.44. That supports a large change's direction, and not its size. The other quantities are unchecked. No measured shift was compared for U. No measured shift was compared for Zr.", "limits": "There is no silicon channel, gate metal or fixed charge, and the layer was put at the interface by hand. The potentials have no explicit long-range electrostatics. PET-MAD's energies favour large dipoles more than r²SCAN's do, so it probably exaggerates differences between layers. The slab's free faces can set its gap. The melt's height is fixed by an assumed volume for each oxide, which the added thickness mostly repeats.", "note": "This is one small glass. Its step scatters from glass to glass by 0.6 to 1.2 V, depending on the layer, so only the mean of many is a prediction. A state's shares are as the DFT code divides it among the atoms, and another division would give other shares.", "zero_of_the_shifts": "The blank only adds HfO₂ to HfO₂, which should shift nothing, yet its vacuum step lies 0.26 ± 0.05 V from that of the stack with no layer, for an unknown cause. So the zero of these shifts is unsure by about that much, and those from the blank were mostly more negative than the measured ones. This layer's mean shift is negative from the blank and positive from the stack with no layer, so the calculation doesn't show which way it moves a threshold.", "threshold_shift_of_all_cells_V": {"mean": -0.184, "standard_error": 0.067, "cells": 123, "mean_from_the_stack_with_no_layer": 0.084}, "r2SCAN": {"vacuum_step_hafnia_less_silica_eV": -1.25, "slab_gap_eV": 1.453, "highest_filled_state_shares": {"O": 0.95, "Si": 0.0, "Hf": 0.05, "U": 0.01, "Zr": 0.0}, "lowest_empty_state_shares": {"O": 0.09, "Si": 0.0, "Hf": 0.0, "U": 0.91, "Zr": 0.0}, "threshold_shift_V": -0.754, "largest_force_left_eV_per_angstrom": 0.109, "dopants": {"U": {"effective_coordination_number": 4.37, "oxygen_bond_angstrom": 2.004, "share_of_its_oxygens_on_Si": 0.22, "share_of_its_oxygens_on_Hf": 0.56}, "Zr": {"effective_coordination_number": 4.91, "oxygen_bond_angstrom": 2.059, "share_of_its_oxygens_on_Si": 0.39, "share_of_its_oxygens_on_Hf": 0.56}}, "Si_O_Si_bridges": 41, "oxygens_on_one_Si": 14, "O_O_bonds": 0}, "structure_from_the_learned_potentials": {"cell_angstrom": [10.5, 10.5, 31.0], "elements": "O O Si O Si Si Si O O O O Si O O O O O O O Si O Si O Si O Si Si O O Si O Si O O O O O Si O O Si O Si Si O O Si O O O O Si Si O O O Si O Si O O O O O O O O Si O Si Si O Hf O O Hf O Hf O O Hf O Hf O O O O O Hf Hf O O Hf O O O O Hf O O Hf O O O O O O O Hf Hf O O O O Hf O Hf O Hf Hf O O Hf Hf Hf O O Hf O O Hf O Hf O O O O Hf O Hf O O O O O O U O Zr O Zr O O O O O U O O O O O O O Zr U Zr O O O U O", "tags": "0111000110110110100101010110110110111100010001011111101100011000100111012211111112222121122112112121121111221221212222211222112122222111221121211111111111111111111111111111", "positions_angstrom": [[1.367, 3.552, 9.447], [1.41, 4.697, 11.961], [6.866, 4.931, 9.931], [3.823, 1.924, 17.98], [2.68, 0.043, 7.652], [1.785, 3.06, 7.951], [7.221, 2.867, 6.336], [3.788, 10.458, 12.289], [9.116, 9.591, 11.411], [1.906, 1.447, 7.884], [6.91, 0.207, 12.105], [4.153, 8.896, 12.428], [5.672, 4.278, 9.039], [9.359, 8.955, 14.767], [5.66, 8.229, 12.432], [3.459, 10.0, 8.998], [2.607, 1.294, 14.038], [0.466, 3.497, 7.025], [2.461, 7.602, 8.977], [2.429, 0.901, 12.486], [6.526, 1.433, 5.934], [3.568, 6.55, 13.875], [8.234, 2.994, 7.688], [7.883, 10.436, 10.797], [9.153, 5.465, 6.958], [5.774, 6.586, 12.306], [8.6, 2.673, 11.284], [6.089, 9.77, 7.168], [8.41, 1.386, 10.328], [7.037, 1.303, 13.352], [8.081, 5.749, 9.276], [0.225, 9.39, 11.343], [9.758, 3.524, 16.233], [5.876, 3.805, 6.548], [10.169, 2.991, 11.312], [1.088, 0.092, 12.038], [6.222, 6.058, 10.889], [1.22, 3.344, 11.051], [10.291, 7.312, 8.271], [7.688, 7.738, 7.746], [4.943, 3.433, 7.859], [3.862, 3.521, 15.245], [8.811, 6.591, 8.079], [9.366, 3.856, 6.805], [3.839, 0.305, 6.504], [3.549, 8.265, 11.082], [5.399, 0.698, 6.901], [4.263, 5.984, 12.541], [10.162, 5.873, 13.816], [1.285, 8.841, 15.644], [3.422, 8.178, 13.72], [0.943, 4.976, 13.494], [0.621, 2.815, 15.65], [5.242, 8.067, 8.958], [7.603, 3.811, 10.775], [0.583, 8.123, 12.265], [3.756, 8.474, 9.53], [8.5, 3.417, 5.416], [6.584, 8.789, 8.336], [6.375, 7.729, 15.505], [2.091, 6.0, 14.207], [1.533, 9.385, 7.355], [3.312, 3.668, 7.649], [7.314, 9.8, 9.385], [8.103, 2.408, 12.795], [0.505, 9.265, 9.748], [5.182, 1.82, 8.091], [5.404, 1.979, 18.376], [4.681, 10.404, 15.604], [6.228, 6.141, 15.08], [1.046, 8.33, 8.534], [2.317, 2.238, 11.544], [8.284, 9.604, 24.05], [4.786, 0.539, 25.577], [7.322, 9.13, 17.485], [2.962, 8.41, 21.284], [1.697, 6.734, 21.666], [6.578, 5.096, 18.243], [8.269, 6.833, 22.016], [2.146, 8.21, 19.526], [6.778, 0.243, 20.816], [10.031, 5.471, 23.768], [1.279, 4.352, 24.054], [3.034, 0.216, 23.765], [3.032, 5.463, 23.759], [9.876, 5.143, 20.128], [10.034, 0.221, 23.757], [8.353, 4.168, 22.003], [9.946, 3.134, 21.118], [6.534, 6.939, 25.15], [1.282, 0.538, 25.578], [5.562, 1.883, 13.701], [10.167, 10.147, 16.16], [1.279, 2.98, 25.528], [5.806, 3.29, 19.275], [10.239, 8.607, 17.702], [4.778, 2.981, 25.532], [1.927, 8.774, 17.709], [3.031, 2.937, 23.572], [8.072, 3.698, 18.076], [6.528, 3.487, 21.268], [8.281, 5.791, 25.584], [4.294, 6.834, 21.292], [8.255, 9.915, 22.051], [2.851, 2.909, 20.616], [4.6, 9.725, 21.909], [10.032, 8.194, 23.571], [6.532, 8.192, 23.567], [6.402, 7.084, 21.527], [10.033, 6.941, 25.156], [4.783, 5.79, 25.573], [5.409, 1.681, 21.467], [10.034, 2.945, 23.57], [7.946, 1.971, 20.884], [3.034, 6.936, 25.146], [3.033, 8.189, 23.563], [10.034, 1.688, 25.152], [6.534, 0.22, 23.76], [6.534, 1.686, 25.155], [10.052, 10.043, 21.243], [8.737, 10.189, 19.627], [8.284, 0.538, 25.578], [1.283, 9.603, 24.049], [3.033, 1.686, 25.156], [10.163, 6.376, 21.651], [4.742, 4.312, 21.978], [8.282, 8.233, 25.523], [2.939, 5.078, 21.165], [4.782, 8.231, 25.521], [8.285, 2.98, 25.525], [4.782, 4.348, 24.053], [6.534, 5.467, 23.762], [8.283, 4.355, 24.055], [8.441, 6.316, 18.198], [4.6, 4.769, 17.519], [0.229, 3.047, 19.123], [1.285, 8.231, 25.522], [4.784, 9.602, 24.049], [1.351, 9.506, 22.017], [3.483, 1.364, 21.712], [1.285, 5.79, 25.579], [1.323, 0.232, 17.723], [6.528, 2.941, 23.574], [1.026, 4.333, 21.945], [6.7, 6.043, 13.527], [0.337, 1.342, 21.007], [8.509, 8.336, 18.841], [0.189, 1.327, 15.262], [1.942, 1.767, 18.94], [6.856, 5.13, 16.115], [9.836, 4.635, 18.135], [6.603, 5.449, 20.302], [9.955, 8.072, 20.42], [3.19, 7.284, 16.964], [4.548, 6.084, 15.083], [8.926, 0.806, 17.273], [2.818, 5.184, 17.156], [1.031, 3.599, 14.296], [6.013, 0.637, 19.014], [6.045, 2.186, 16.862], [6.739, 8.587, 20.289], [0.933, 5.639, 17.053], [1.766, 2.999, 16.813], [7.672, 0.986, 14.811], [0.267, 7.795, 14.186], [5.255, 8.571, 16.96], [8.092, 2.213, 16.386], [2.606, 5.212, 19.21], [3.961, 9.482, 17.984], [5.791, 7.048, 18.097], [4.226, 1.745, 15.371], [2.812, 0.372, 20.194]]}, "structure_after_r2SCAN": {"cell_angstrom": [10.5, 10.5, 31.0], "elements": "O O Si O Si Si Si O O O O Si O O O O O O O Si O Si O Si O Si Si O O Si O Si O O O O O Si O O Si O Si Si O O Si O O O O Si Si O O O Si O Si O O O O O O O O Si O Si Si O Hf O O Hf O Hf O O Hf O Hf O O O O O Hf Hf O O Hf O O O O Hf O O Hf O O O O O O O Hf Hf O O O O Hf O Hf O Hf Hf O O Hf Hf Hf O O Hf O O Hf O Hf O O O O Hf O Hf O O O O O O U O Zr O Zr O O O O O U O O O O O O O Zr U Zr O O O U O", "tags": "0111000110110110100101010110110110111100010001011111101100011000100111012211111112222121122112112121121111221221212222211222112122222111221121211111111111111111111111111111", "positions_angstrom": [[1.367, 3.552, 9.447], [1.388, 4.532, 11.985], [6.865, 4.932, 9.939], [3.501, 1.575, 17.868], [2.68, 0.043, 7.652], [1.785, 3.06, 7.951], [7.221, 2.867, 6.336], [3.733, 10.355, 12.397], [9.065, 9.586, 11.404], [1.906, 1.447, 7.884], [6.8, 0.144, 12.061], [4.096, 8.783, 12.491], [5.672, 4.278, 9.039], [9.103, 8.777, 14.658], [5.583, 8.077, 12.554], [3.459, 10.0, 8.998], [2.42, 1.21, 14.024], [0.466, 3.497, 7.025], [2.461, 7.602, 8.977], [2.352, 0.78, 12.473], [6.526, 1.433, 5.934], [3.375, 6.395, 13.826], [8.234, 2.994, 7.688], [7.829, 10.424, 10.794], [9.153, 5.465, 6.958], [5.648, 6.441, 12.322], [8.541, 2.642, 11.304], [6.089, 9.77, 7.168], [8.318, 1.384, 10.328], [6.919, 1.218, 13.316], [8.081, 5.749, 9.276], [0.155, 9.308, 11.329], [9.453, 3.279, 16.17], [5.876, 3.805, 6.548], [10.131, 2.882, 11.314], [1.027, -0.042, 12.073], [6.173, 6.038, 10.891], [1.184, 3.226, 11.027], [10.291, 7.312, 8.271], [7.688, 7.738, 7.746], [4.943, 3.433, 7.859], [3.645, 3.243, 15.351], [8.811, 6.591, 8.079], [9.366, 3.856, 6.805], [3.839, 0.305, 6.504], [3.56, 8.246, 11.08], [5.399, 0.698, 6.901], [4.104, 5.886, 12.482], [9.953, 5.649, 13.672], [0.995, 8.509, 15.602], [3.3, 8.03, 13.729], [0.792, 4.801, 13.467], [0.341, 2.594, 15.612], [5.242, 8.067, 8.958], [7.608, 3.839, 10.82], [0.451, 7.988, 12.2], [3.756, 8.474, 9.53], [8.5, 3.417, 5.416], [6.584, 8.789, 8.336], [6.178, 7.367, 15.494], [1.878, 5.888, 14.151], [1.533, 9.385, 7.355], [3.312, 3.668, 7.649], [7.314, 9.8, 9.385], [8.01, 2.323, 12.795], [0.505, 9.265, 9.748], [5.182, 1.82, 8.091], [5.058, 1.579, 18.341], [4.541, 10.131, 15.469], [5.975, 5.782, 15.058], [1.046, 8.33, 8.534], [2.263, 2.085, 11.485], [7.758, 9.08, 24.016], [4.26, 0.015, 25.543], [6.964, 8.876, 17.412], [2.447, 7.853, 21.251], [1.175, 6.23, 21.602], [6.274, 4.738, 18.243], [7.75, 6.383, 22.027], [1.76, 7.741, 19.428], [6.272, -0.214, 20.807], [9.506, 4.948, 23.734], [0.754, 3.828, 24.02], [2.508, -0.308, 23.731], [2.506, 4.939, 23.725], [9.402, 4.684, 20.118], [9.508, -0.303, 23.723], [7.855, 3.71, 21.964], [9.441, 2.645, 21.09], [6.008, 6.415, 25.116], [0.756, 0.014, 25.544], [5.45, 1.809, 13.715], [9.893, 9.918, 16.108], [0.753, 2.456, 25.494], [5.451, 2.878, 19.238], [9.867, 8.337, 17.646], [4.253, 2.457, 25.498], [1.562, 8.431, 17.65], [2.506, 2.413, 23.538], [7.78, 3.36, 18.086], [6.028, 3.027, 21.249], [7.755, 5.267, 25.55], [3.794, 6.317, 21.236], [7.746, 9.444, 22.02], [2.39, 2.443, 20.59], [4.049, 9.216, 21.857], [9.506, 7.67, 23.537], [6.007, 7.669, 23.533], [5.909, 6.661, 21.483], [9.508, 6.418, 25.122], [4.257, 5.266, 25.539], [4.871, 1.196, 21.415], [9.508, 2.421, 23.536], [7.438, 1.5, 20.87], [2.508, 6.412, 25.112], [2.507, 7.665, 23.529], [9.509, 1.164, 25.118], [6.009, -0.304, 23.726], [6.008, 1.162, 25.121], [9.56, 9.59, 21.26], [8.331, 9.773, 19.583], [7.758, 0.014, 25.544], [0.757, 9.079, 24.015], [2.508, 1.162, 25.122], [9.62, 5.895, 21.655], [4.239, 3.822, 21.939], [7.757, 7.709, 25.489], [2.438, 4.553, 21.151], [4.256, 7.707, 25.487], [7.759, 2.456, 25.491], [4.257, 3.824, 24.019], [6.008, 4.944, 23.728], [7.758, 3.831, 24.021], [8.151, 5.938, 18.148], [4.258, 4.535, 17.598], [-0.175, 2.595, 19.118], [0.759, 7.708, 25.488], [4.258, 9.078, 24.015], [0.872, 9.024, 21.966], [2.946, 0.824, 21.659], [0.759, 5.266, 25.545], [1.026, -0.104, 17.604], [6.002, 2.417, 23.54], [0.528, 3.814, 21.918], [6.488, 5.726, 13.521], [-0.174, 0.882, 21.088], [8.109, 7.96, 18.766], [-0.008, 1.092, 15.206], [1.6, 1.458, 18.836], [6.523, 4.727, 16.096], [9.578, 4.265, 18.144], [6.151, 5.033, 20.274], [9.444, 7.609, 20.381], [2.934, 6.948, 16.949], [4.297, 5.824, 15.042], [8.678, 0.556, 17.247], [2.493, 4.889, 17.134], [0.858, 3.47, 14.354], [5.595, 0.216, 18.98], [5.771, 1.835, 16.866], [6.309, 8.151, 20.242], [0.635, 5.413, 17.03], [1.398, 2.773, 16.865], [7.535, 0.801, 14.751], [-0.016, 7.586, 14.082], [4.965, 8.233, 16.851], [7.809, 1.959, 16.387], [2.132, 4.665, 19.153], [3.65, 9.161, 17.806], [5.579, 6.758, 18.042], [4.069, 1.476, 15.327], [2.316, -0.026, 20.054]]}, "run_times": ["melt and quench of 2 cells with the learned potential PET-MAD, 64 runs (172 atoms): 4,223 to 6,069 s each on 4 vCPUs (AMD EPYC).", "r²SCAN relaxation, 127 runs (172 atoms): 439 to 5,403 s each on 16 vCPUs (AMD EPYC, Intel Xeon).", "HSE06 single point, 4 runs (172 atoms): 706 to 1,193 s each on 16 vCPUs (AMD EPYC, Intel Xeon)."]}